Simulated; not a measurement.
{"formula": "Sr3CaHf4O12", "space_group": "Pm", "property": "point defect", "of": {"defect": "Hf vacancy", "site": ["Hf", "2c", 0.4928, 0.2525, 0.9738]}, "method": {"name": "r²SCAN supercell at one k-point, searched from several starting structures in PBEsol, relaxed in VASP, given its energies by single points in our DFT code, corrected for its size, and set against HSE06's band edges", "program": "VASP 6.6.1 for the supercells' structures, with our DFT code for their energies, our DFT code for the band edges and the permittivity, and pydefect 0.10.1 for the correction", "known_error": "This sort of defect wasn't checked systematically, but donors' levels deeper than 0.1 eV were 0.4 eV from measured ones on average, and anion vacancies' 0.6 eV; formation energies were 0.5 eV off for Schottky and Frenkel pairs, nearly all in halides, and a like calculation of neutral oxygen vacancies was 0.8 eV off. All those tests but the oxygen vacancies' had VASP's energies for the supercells, and not our DFT code's. The cells weren't relaxed again in our DFT code, which would usually change the energies only slightly. A capture's relaxation and emission peak are more sensitive to that."}, "notes": ["The remaining notes are on the crystal's structure and ground state.", "The gap in r²SCAN is typically 20 to 30% too narrow, by our tests."], "caution": "Some of these results are doubtful; see the notes after them.", "values": {"host_band_gap_eV": 5.91, "stable_charges": null, "transition_levels": [{"charges": "+4/+2", "above_valence_band_eV": null, "below_conduction_band_eV": null}, {"charges": "+2/+1", "above_valence_band_eV": null, "below_conduction_band_eV": null}, {"charges": "+1/0", "above_valence_band_eV": 1.44, "below_conduction_band_eV": 4.46}, {"charges": "0/-4", "above_valence_band_eV": 1.73, "below_conduction_band_eV": 4.18}], "formation_energy_with_fermi_level_at_valence_band_top_eV": {"+4": null, "+3": 2.81, "+2": null, "+1": 5.38, "0": 6.83, "-1": 8.87, "-2": 10.82, "-4": null}, "formation_energy_with_fermi_level_in_mid_gap_eV": null, "growth_for_these_energies": {"favours_the_defect": "most", "chemical_potentials_from_elements_at_0_K_eV": {"Hf": -9.63}, "in_equilibrium_with": ["the phases into which the crystal would decompose, in its place", "O₂ gas at 1000 K and 1 bar", "solid CaHfO₃ from the Materials Project", "solid CaO from the Materials Project"]}, "opposite_growth": {"chemical_potentials_from_elements_at_0_K_eV": {"Hf": -0.03}, "in_equilibrium_with": ["the phases into which the crystal would decompose, in its place", "solid CaHfO₃ from the Materials Project", "solid CaO from the Materials Project", "solid Hf₆O (structure by analogy)"], "adds_to_formation_energy_eV": 9.61}, "unpaired_electrons": {"+4": 2, "+2": 0, "+1": 1, "0": 0, "-4": null}, "capture_of_a_carrier": {"charge_before": 0, "captures": "electron", "zero_phonon_line_eV": 3.86, "relaxation_energy_eV": 3.29, "mean_phonon_energy_meV": null, "huang_rhys_factor": null, "classical_barrier_to_nonradiative_capture_eV": null, "emission_peak_if_radiative_eV": null, "emission_width_at_300_K_eV": null}}, "structure": {"cell": {"a": 5.718, "b": 8.121, "c": 5.782, "beta": 90.16}, "sites": [["Sr", "1a", 0, 0, 0], ["Sr", "1a", 0.4846, 0, 0.507], ["Sr", "1b", 0.4981, 0.5, 0.4436], ["Ca", "1b", 0.9856, 0.5, 0.9306], ["Hf", "2c", 0.4928, 0.2525, 0.9738], ["Hf", "2c", 0.9938, 0.2519, 0.4712], ["O", "1a", 0.5635, 0, 0.9655], ["O", "1a", 0.9202, 0, 0.4485], ["O", "1b", 0.0655, 0.5, 0.5124], ["O", "1b", 0.3994, 0.5, 0.9856], ["O", "2c", 0.2092, 0.2093, 0.757], ["O", "2c", 0.2846, 0.2158, 0.2631], ["O", "2c", 0.7085, 0.2872, 0.6882], ["O", "2c", 0.7877, 0.3009, 0.1794]], "relaxed_in": "r²SCAN", "starting_structure": "a calculated one from the Materials Project"}, "ground_state": {"method": "r²SCAN", "program": "our DFT code", "energy_above_hull_meV_per_atom": 8, "magnetic_order": "none"}, "notes_on_the_results": {"notes": ["Charges from +4 to −4 were calculated, in a supercell of 80 atoms whose images lie 11.4 Å apart. There, at one mean-value k-point, away from Γ, VASP relaxed 95 defect structures with PBEsol, and then, with r²SCAN, the best at each charge that the defect held. A relaxation stops, often at its first step in the second functional, once it is predicted to gain under 4 meV more in the first or 8 meV in the second, and that gain is counted. One that runs out of steps may have up to 50 meV left. The size correction (after Kumagai and Oba) uses a static permittivity of 26 to 33 by axis. Of two sites it is on the one that is lowest at a charge of −4, by 0.07 eV in PBEsol. Its other charges were started only there, and on another site its levels may differ.", "Aligned by the mean electrostatic potential, HSE06's valence-band top lies 0.75 eV below r²SCAN's, and its conduction-band bottom 0.29 eV above r²SCAN's, whose gap is 4.87 eV with the supercell's settings. These values leave out spin–orbit coupling, which narrows the ground state's gap by 0.09 eV. Unless it is said below, a deep level stays put while those edges move, so its depth changes by that edge's shift.", "The formation energies and levels are from single points in our DFT code with r²SCAN, at the same k-point, on the structures that VASP relaxed: the perfect cell's and the defect's at charges of +4, +3, +2, +1, 0, −1, −2, −3 and −4, and also as the trapped hole distorts it. The elements' energies are our DFT code's too, as the chemical potentials are. The structures, the spins, the orbitals that decide which states count and the relaxation that follows a capture are VASP's. So are r²SCAN's own gap and band edges above.", "At a charge of −4, its 6 nearest O (at first 2.08 Å away) move about 0.15 Å outwards. At a charge of 0, one O atom nearby moves 1.9 Å, and then has 2 O at 1.46 to 1.48 Å. At a charge of +1, with one unpaired electron and 81% of the atoms' spin on four O, one O atom nearby moves 1.9 Å, and then has 2 O at 1.39 to 1.42 Å. At a charge of +4, with two unpaired electrons and 88% of the atoms' spin on five O, one O atom nearby moves 1.5 Å, and then has 1 O at 1.41 Å, while 2 other O atoms move 1.3 to 1.4 Å, and 6 atoms have between them formed 3 O–O bonds of 1.40 Å.", "At a charge of +2 it or the atoms near it can rearrange, but the best such structure that was found misses being stable by 0.16 eV where it comes nearest: one O atom nearby moves 2.0 Å, into the empty site, and then has 2 O at 1.42 to 1.49 Å, while one other O atom moves 1.3 Å, and 4 atoms have between them formed 3 O–O bonds of 1.42 to 1.49 Å.", "These energies put the crystal 8 meV per atom above its competing phases of other formulas, which is within the functional's error, so it is taken as level with them, which narrows the chemical potentials' range or fixes them.", "At a charge of 0 the defect can capture an electron from the conduction-band bottom, which frees 3.86 eV. The atoms then rearrange, by 14.7 amu^½ Å in mass-weighted distance, and give 3.29 eV to phonons, so the emission peaks at 0.57 eV. Of that relaxation, 0.40 eV is the correction for the cell's size, mostly for the ions' polarisation beyond it. The motion and its forces are only those within the cell. An atom moves by 1.5 Å or more, so that distance is too long if a like site lies nearer. By the forces that set off that motion, the phonons' mean energy is 45 meV, and so the Huang–Rhys factor is 73. That makes the band 0.91 eV wide at half its height in the cold, and 1.08 eV at 300 K. The two states' parabolas cross 0.02 eV up, which is the classical barrier to capture without light. Any error in HSE06's gap passes into these energies. This capture is at the level (0/−1), 2.05 eV above the valence-band top and 3.86 eV below the conduction-band bottom. That isn't among the levels above, since the state at a charge of −1 misses being stable by 0.32 eV where it comes nearest. In that state, with one unpaired electron and 81% of the atoms' spin on two O, one O atom nearby moves 1.5 Å, and then has 1 O at 1.37 Å. One pair of parabolas doesn't describe so long a move, so the phonons' energy, the Huang–Rhys factor and the barrier can't be trusted. By these energies so much of what the capture frees goes to phonons that it would hardly give light, so its peak and width are only for information. In our tests in GaN, this method's emission peaks were 0.15 to 0.9 eV too low.", "At a charge of 0 and −4 at least one starting structure didn't settle, or rearranged the whole cell, and is left out. At a charge of −2 or above, the vacancy's holes can bond the anions around it in many ways. So further starting structures brought those anions together, or moved one towards the empty site. The most promising new structures, if any, were also relaxed in r²SCAN, and count where it finds them clearly lower. A still lower one isn't ruled out.", "The closed shell at a charge of +2 came out unstable beside a stable open one, from whose structure it wasn't started. So a lower form or spin of it may have been missed, and its energy and levels aren't settled.", "These numbers aren't settled, and are only for information. The charges that came out stable are +4, +1, 0 and −4. With the Fermi level at the valence-band top, the formation energy came out at 4.12 eV at a charge of +2.", "O₂ is taken as no richer than at 1000 K and 1 bar, and all else is at 0 K. With the Fermi level near enough to the conduction-band bottom its energy is below zero, so it would form until it had pushed the Fermi level back.", "The size correction reaches 1.6 eV, so the energy at a charge of −4 is less sure. Each charge's spin was chosen at a k-point that splits degenerate levels, and in PBEsol unless another came close there, so a higher one may be the true one. Only the nearest neighbours are listed, so longer bonds may be left out. HSE06 often makes so wide a gap too narrow, by a few tenths of an eV or, in the widest, by over 2 eV, so levels may lie further from one edge or both than is given, and one just inside the true gap may be missed. The edges' error also passes into the formation energies of charged states, and of those with a shallow or localised carrier.", "Separate calculations, on this crystal or similar ones, suggest that, at a charge of −3 or −4, the vacancy may have a lower structure than this search found, in which an atom of another element has left its own site for the empty one. So the values that this is estimated to change most aren't given, and others may be off by some tenths of an eV. The other values and notes are for the structures that were found, which may persist behind a barrier that wasn't calculated.", "At one or more charges, the potentials at the distant atoms, on which the correction for the supercell's size is aligned, disagree among themselves. So that correction is unusually uncertain there, and the values that it's likeliest to spoil aren't given."]}, "run_times": {"this_property": ["Our DFT code, r²SCAN single point (20 atoms, 36 k-points): 29 s on 4 vCPUs (Intel Xeon).", "Our DFT code, HSE06 single point with band energies (20 atoms, 24 k-points, bands at 1 k-point): 89 s on 16 vCPUs (Intel Xeon).", "Our DFT code, r²SCAN single point with band energies (20 atoms, 64 k-points, bands at 4 k-points): 43 s on 4 vCPUs (Intel Xeon).", "Our DFT code, r²SCAN DFPT Γ-point phonons, permittivity and Born charges with their ground state (20 atoms, 36 k-points, further k-points of its own for the field's response): 1.8 min on 16 vCPUs (Intel Xeon).", "pydefect, finite-size charge corrections, 100 runs: 1 to 3 s each on 4 vCPUs, summing to 2.6 min.", "Our DFT code, r²SCAN single point, 11 runs (1 k-point): from 33 s (80 atoms) to 4.5 min (79 atoms, spin-polarised, charged cell) on 4 vCPUs (Intel Xeon), summing to 15 min.", "Our DFT code, r²SCAN single point with band energies (20 atoms, 64 k-points, bands at 14 k-points): 35 s on 4 vCPUs (Intel Xeon).", "Its runs, timed or not, include those on the perfect crystal, and any on an element, but not those behind its hull of competing phases."]}}